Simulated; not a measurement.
{"material": "NaTl", "space_group": "Cmcm (63)", "method": "Plane-wave PAW DFT in our DFT code, on a perfect, fully ordered crystal, which may really be disordered, or stable only at another pressure or temperature. The main method, r²SCAN, relaxed it at 0 K within its space group, and searched its primitive cell for a lower electronic or magnetic state. Its Fermi surface is in r²SCAN, PBEsol, LAK (the meta-GGA of Lebeda, Aschebrock and Kümmel), HSE06 and r²SCAN with spin–orbit coupling, all from that structure and any moments, with no further search. Spin–orbit coupling is left out unless it's named. The interpolated bands were cut into sheets at a row of energies, for a thermal mean at 295 K, and Chambers's formula was summed over the electrons' semiclassical orbits on them, without magnetic breakdown. Except in any section on phonons, the scattering isn't calculated. Every state is assumed to have either the same mean free path λ or the same relaxation time, whose size then cancels from the weak-field Hall coefficient. In r²SCAN, PBEsol, LAK, HSE06 and r²SCAN with spin–orbit coupling the sheets are the program's coarser ones, since the run with the usual ones failed. The Hall tensors for assumed scattering in r²SCAN, PBEsol, LAK, HSE06 and r²SCAN with spin–orbit coupling, at 295 K, and any bands' parts of them, come instead from further runs, in which our own code summed the weak-field limit of Chambers's formula over the sheets' triangles, with no orbits. Those sheets were cut at the usual accuracy, though in PBEsol, LAK, HSE06 and r²SCAN with spin–orbit coupling without the program's optional refinement.", "definitions": "The Hall tensor R is that of E = (R B) × J, and is negative for electrons. Its mean is a third of its trace. The Hall density is 1/|eR|, from that mean, and counts the carriers only for a single round pocket. ρλ is the resistivity times an equal path, and its mean is that of the mean conductivity. The Hall mobility is the size of the mean R over the mean resistivity, so in an anisotropic metal it mixes directions. It's left out where the anisotropy is extreme, or puts it above the mobility for every choice of axes. The ballistic conductance is per area of the named plane. x lies along a, y in the plane of a and b, and z at right angles to both.", "tests": "Our tests, as shares of a Hall tensor's largest component (or of 0.5e-10 m³/C, if that is more), for assumed scattering: in the main method, finer meshes and sheets moved about 4,000 metals' tensors at 0 K by a median 0.3%, about one in 100 by over 10%, and the worst by 56%. Our own sum over the triangles stands in for the orbits where the usual sheets failed, where ρλ differs over tenfold between directions, or where the tensors at 0 and 295 K lie very far apart. In PBEsol, VASP with BoltzTraP2 repeated 131 cells of up to 8 atoms within a median 2.5% for equal paths and 5% for equal times, though a tenth were over about 20% off, and the worst 73%. The finer settings moved the mean transverse magnetoresistance at 100 T nm by a median 0.3% of itself and up to 20%, where it's over 0.001%. HSE06's k-mesh is twice as coarse as the others', and neither it nor the phonons' meshes were tested.", "lab_check": "Our Hall coefficients missed their lab check, which was fixed beforehand for equal paths. In 15 nonmagnetic compounds at room temperature, two of them silicides and none an aluminide, the main method's differed from the measured ones by a median 59%, with one sign wrong, and 5 of 14 elements' signs were wrong too. For equal times the compounds' differed by 57%, with no sign wrong. With the phonons' own scattering they differed by 39%, with no sign wrong, in the 14 that gave a value. Most of the measurements are of films or were read off figures, and three doubtful ones were left out. Other studies of three of our worst misses, which we looked for only afterwards, differ from those used by up to tenfold and lie nearer to ours, so these figures may overstate our errors up to twofold.", "series": ["The Na–Tl system: Hall coefficients"], "doubts": ["Some of these results are doubtful; see the notes after them."], "with_the_phonons'_scattering": "Its phonons weren't calculated, so its stability is unchecked too.", "Hall_coefficient_at_295_K_for_assumed_scattering_1e-10_m3_C": {"r²SCAN": {"equal_mean_free_paths": {"field along a": 1.11, "field along b": -4.69, "field along c": 1.42, "mean": -0.718}, "equal_relaxation_times": {"field along a": -1.11, "field along b": -4.34, "field along c": -0.142, "mean": -1.87}}, "PBEsol": {"equal_mean_free_paths": {"field along a": 0.96, "field along b": -5.26, "field along c": 0.969, "mean": -1.11}, "equal_relaxation_times": {"field along a": -1.11, "field along b": -4.8, "field along c": -0.51, "mean": -2.14}}, "LAK": {"equal_mean_free_paths": {"field along a": 1.54, "field along b": -4.79, "field along c": 1.25, "mean": -0.666}, "equal_relaxation_times": {"field along a": -1.67, "field along b": -5.29, "field along c": -0.584, "mean": -2.51}}, "HSE06": {"equal_mean_free_paths": {"field along a": 1.14, "field along b": -5.64, "field along c": 0.949, "mean": -1.18}, "equal_relaxation_times": {"field along a": -1.16, "field along b": -4.75, "field along c": -0.493, "mean": -2.13}}, "r²SCAN with spin–orbit coupling": {"equal_mean_free_paths": {"field along a": 6.58, "field along b": -4.82, "field along c": 2.02, "mean": 1.26}, "equal_relaxation_times": {"field along a": -0.835, "field along b": -8.99, "field along c": -2.89, "mean": -4.24}}}, "its_mean_for_equal_paths": {"sign": "The methods disagree on its sign.", "range_across_methods_1e-10_m3_C": 2.44, "as_percent_of_their_mean_size": 250.0, "equal_times_give_the_opposite_sign_in": ["r²SCAN with spin–orbit coupling"]}, "from_that_mean": {"r²SCAN": {"sign": "as of electrons", "Hall_density_1e22_per_cm3": 8.69, "Hall_density_per_atom": 2.56, "Hall_mobility_for_each_nm_of_path_cm2_V_s": 0.436}, "PBEsol": {"sign": "as of electrons", "Hall_density_1e22_per_cm3": 5.62, "Hall_density_per_atom": 1.65, "Hall_mobility_for_each_nm_of_path_cm2_V_s": 0.679}, "LAK": {"sign": "as of electrons", "Hall_density_1e22_per_cm3": 9.37, "Hall_density_per_atom": 2.75, "Hall_mobility_for_each_nm_of_path_cm2_V_s": 0.394}, "HSE06": {"sign": "as of electrons", "Hall_density_1e22_per_cm3": 5.28, "Hall_density_per_atom": 1.55, "Hall_mobility_for_each_nm_of_path_cm2_V_s": 0.717}}, "by_band_in_r²SCAN_for_equal_paths": {"about": "The bands near the Fermi level, upwards in energy, but for those with next to no part. Two that a screw axis sticks together on a face of the zone count as one.", "bands": [{"percent_of_the_conductivity": 60.1, "part_of_the_mean_Hall_coefficient_1e-10_m3_C": 6.12}, {"percent_of_the_conductivity": 39.9, "part_of_the_mean_Hall_coefficient_1e-10_m3_C": -6.84}]}, "magnetoresistance": {"about": "The rise of the resistivity in a field, in % and to no finer than 0.001, for equal paths. It depends only on the field times the path. A mean is over fields and currents along x, y and z. These values have no lab check.", "transverse_mean": {"r²SCAN": {"100 T nm": 4.5, "1000 T nm": 87.0}, "PBEsol": {"100 T nm": 4.5, "1000 T nm": 87.0}, "LAK": {"100 T nm": 4.6, "1000 T nm": 88.0}, "HSE06": {"100 T nm": 4.6, "1000 T nm": 88.0}, "r²SCAN with spin–orbit coupling": {"100 T nm": 3.2, "1000 T nm": 78.0}}, "longitudinal_mean": {"r²SCAN": {"100 T nm": 2.1, "1000 T nm": 26.0}, "PBEsol": {"100 T nm": 2.0, "1000 T nm": 26.0}, "LAK": {"100 T nm": 2.1, "1000 T nm": 27.0}, "HSE06": {"100 T nm": 2.0, "1000 T nm": 25.0}, "r²SCAN with spin–orbit coupling": {"100 T nm": 0.91, "1000 T nm": 18.0}}, "in_r²SCAN_at_100_T_nm": {"field along x": {"current along x": 3.0, "current along y": 6.0, "current along z": 4.5}, "field along y": {"current along x": 5.2, "current along y": 1.8, "current along z": 4.0}, "field along z": {"current along x": 5.2, "current along y": 2.3, "current along z": 1.4}}}, "Fermi_surface": {"r²SCAN": {"rho_lambda_1e-16_ohm_m2": {"along a": 31.7, "along b": 12.8, "along c": 13.8, "mean": 16.5}, "mean_speed_1e5_m_s": 8.21, "ballistic_conductance_1e15_S_m2": {"(001)": 0.505, "(100)": 0.255, "(010)": 0.525, "(110)": 0.455, "(101)": 0.484, "(011)": 0.497, "(111)": 0.47}}, "PBEsol": {"rho_lambda_1e-16_ohm_m2": {"along a": 29.9, "along b": 12.8, "along c": 13.9, "mean": 16.4}, "mean_speed_1e5_m_s": 8.03, "ballistic_conductance_1e15_S_m2": {"(001)": 0.504, "(100)": 0.268, "(010)": 0.528, "(110)": 0.463, "(101)": 0.485, "(011)": 0.496, "(111)": 0.472}}, "LAK": {"rho_lambda_1e-16_ohm_m2": {"along a": 32.5, "along b": 12.7, "along c": 14.7, "mean": 16.9}, "mean_speed_1e5_m_s": 7.77, "ballistic_conductance_1e15_S_m2": {"(001)": 0.479, "(100)": 0.254, "(010)": 0.524, "(110)": 0.45, "(101)": 0.461, "(011)": 0.485, "(111)": 0.457}}, "HSE06": {"rho_lambda_1e-16_ohm_m2": {"along a": 30.5, "along b": 12.8, "along c": 14.1, "mean": 16.5}, "mean_speed_1e5_m_s": 9.08, "ballistic_conductance_1e15_S_m2": {"(001)": 0.496, "(100)": 0.263, "(010)": 0.525, "(110)": 0.459, "(101)": 0.479, "(011)": 0.492, "(111)": 0.468}}, "r²SCAN with spin–orbit coupling": {"rho_lambda_1e-16_ohm_m2": {"along a": 48.4, "along b": 21.1, "along c": 21.3, "mean": 26.1}, "mean_speed_1e5_m_s": 6.08, "ballistic_conductance_1e15_S_m2": {"(001)": 0.325, "(100)": 0.17, "(010)": 0.329, "(110)": 0.286, "(101)": 0.307, "(011)": 0.316, "(111)": 0.297}}}, "at_0_K": {"Hall_coefficient_1e-10_m3_C": {"r²SCAN": {"equal_mean_free_paths": {"field along a": 0.935, "field along b": -7.0, "field along c": 1.15, "mean": -1.64}, "equal_relaxation_times": {"field along a": -0.849, "field along b": -4.88, "field along c": -0.179, "mean": -1.97}}}, "largest_change_of_a_component_with_finer_meshes_and_sheets_in_r²SCAN": {"equal_mean_free_paths": {"1e-10_m3_C": 0.05, "percent_of_the_largest_component": 0.7}, "equal_relaxation_times": {"1e-10_m3_C": 0.041, "percent_of_the_largest_component": 0.8}}}, "copper_calculated_likewise": {"Hall_coefficient_at_295_K_1e-10_m3_C": {"with_the_phonons'_scattering": {"r²SCAN": -0.399, "PBEsol": -0.389, "RPBE": -0.477}, "equal_mean_free_paths": {"r²SCAN": -0.357, "PBEsol": -0.358, "LAK": -0.35, "HSE06": -0.375}, "equal_relaxation_times": {"r²SCAN": -0.452, "PBEsol": -0.453, "LAK": -0.444, "HSE06": -0.472}}, "transverse_magnetoresistance_at_100_T_nm_percent": {"r²SCAN": 0.027, "PBEsol": 0.027, "LAK": 0.027, "HSE06": 0.028}}, "structure_in_r²SCAN": {"conventional_cell": {"lengths_A": [9.5793, 7.9439, 6.184], "angles_deg": [90.0, 90.0, 90.0]}, "primitive_vectors_A": [[4.7897, -3.972, 0.0], [4.7897, 3.972, 0.0], [0.0, 0.0, 6.184]], "fractional_sites": [["Na", 0.8603, 0.5123, 0.25], ["Na", 0.1397, 0.4877, 0.75], ["Na", 0.4877, 0.1397, 0.25], ["Na", 0.5123, 0.8603, 0.75], ["Tl", 0.0, 0.0, 0.0], ["Tl", 0.0, 0.0, 0.5], ["Tl", 0.3478, 0.6522, 0.25], ["Tl", 0.6522, 0.3478, 0.75]]}, "notes_on_the_results": {"doubts": ["For a field along at least one axis, the Hall coefficient's sign depends on the scattering.", "In r²SCAN its bands' parts of the mean Hall coefficient for equal paths nearly cancel, so unequal scattering could change even its sign.", "In r²SCAN its ρλ differs 2.5-fold between directions, so a polycrystal's Hall coefficient can lie far from this mean."]}, "run_times": ["r²SCAN relaxation of the crystal, with a search for lower electronic states, in our DFT code (8 atoms): 606 s on 32 vCPUs (Intel Xeon).", "r²SCAN Fermi sheets at 295 K, with their orbits in a magnetic field, in our DFT code, in which at least one calculation stopped for want of memory: 70 s on 16 vCPUs (Intel Xeon).", "r²SCAN Fermi sheets at 295 K, with their orbits in a magnetic field, in our DFT code (8 atoms): 94 s on 16 vCPUs (Intel Xeon).", "r²SCAN Fermi sheets at 0 K, with their orbits in a magnetic field, in our DFT code, 2 runs (8 atoms): 51 to 122 s each on 16 vCPUs (Intel Xeon).", "PBEsol Fermi sheets at 295 K, with their orbits in a magnetic field, in our DFT code, in which at least one calculation stopped for want of memory: 205 s on 16 vCPUs (Intel Xeon).", "PBEsol Fermi sheets at 295 K, with their orbits in a magnetic field, in our DFT code (8 atoms): 43 s on 16 vCPUs (AMD EPYC).", "LAK Fermi sheets at 295 K, with their orbits in a magnetic field, in our DFT code, in which at least one calculation stopped for want of memory: 45 s on 16 vCPUs (Intel Xeon).", "LAK Fermi sheets at 295 K, with their orbits in a magnetic field, in our DFT code (8 atoms): 113 s on 16 vCPUs (AMD EPYC 9755).", "HSE06 Fermi sheets at 295 K, with their orbits in a magnetic field, in our DFT code, in which at least one calculation stopped for want of memory: 100 s on 16 vCPUs (AMD EPYC 9755).", "HSE06 Fermi sheets at 295 K, with their orbits in a magnetic field, in our DFT code (8 atoms): 66 s on 16 vCPUs (AMD EPYC).", "r²SCAN with spin–orbit coupling Fermi sheets at 295 K, with their orbits in a magnetic field, in our DFT code, in which at least one calculation stopped for want of memory: 149 s on 16 vCPUs (Intel Xeon).", "r²SCAN with spin–orbit coupling Fermi sheets at 295 K, with their orbits in a magnetic field, in our DFT code (8 atoms): 92 s on 16 vCPUs (AMD EPYC 9755).", "r²SCAN Fermi sheets at 295 K, for the sum over their triangles, in our DFT code (8 atoms): 476 s on 16 vCPUs (AMD EPYC).", "PBEsol Fermi sheets at 295 K, for the sum over their triangles, in our DFT code (8 atoms): 68 s on 16 vCPUs (Intel Xeon).", "LAK Fermi sheets at 295 K, for the sum over their triangles, in our DFT code (8 atoms): 26 s on 16 vCPUs (AMD EPYC).", "HSE06 Fermi sheets at 295 K, for the sum over their triangles, in our DFT code (8 atoms): 50 s on 16 vCPUs (AMD EPYC).", "r²SCAN with spin–orbit coupling Fermi sheets at 295 K, for the sum over their triangles, in our DFT code (8 atoms): 135 s on 16 vCPUs (Intel Xeon)."]}